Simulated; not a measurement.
{"material": "amorphous Zr₆₁Si₃₉", "family": "amorphous metals", "design": {"base": "Zr", "second": "Si", "second_percent": 39, "third": null, "third_percent": 0, "fourth": null, "fourth_percent": 0}, "nominal_atomic_percent": {"Si": 39.0, "Zr": 61.0}, "method": "One cell of this glass, which learned potentials quenched from the melt and DFT then relaxed. One cell's values scatter about the glass's. So fast a quench leaves more disorder than a real glass has, and the composition may really crystallise or unmix. VASP then calculated the cells in r²SCAN at one k-point, without spin. A cell counts as relaxed if no force is over 0.15 eV/Å. For the moduli, our DFT code relaxed the atoms of this cell further, to a tolerance of 0.01 eV/Å, in r²SCAN at one k-point, at VASP's volume and with spin treated as in VASP. No atom moved by more than 0.03 Å. Our DFT code then relaxed the atoms again under each of six strains, at ±1%. A cell gives no moduli if an atom then moves by over 0.15 Å. One k-point is coarse for a metal, so a finer mesh could move the moduli either way. The moduli are Voigt's averages, an upper bound. Neighbours are counted within the mean of their solid-angle shells, and their means are over the atoms. The mean bond length averages each kind of bond's median. The formation energy is from the elements' crystals and molecules, whose runs had their own cutoff and k-meshes, with no correction.", "check_against_measurements": {"summary": "Against measurements on amorphous metals, this method's mean error, and its root-mean-square error in a change, were: density 3% high and 9% (31 cases); Young's modulus 9% low and 17% (58 cases, and 2 with no value). Over amorphous materials of all sorts, they were 1% high and 2% for 50 bond lengths, and 1% high and 13% for 53 coordination numbers. No formation energy or thermal conductivity was compared. Magnetisations were compared almost only for alloys rich in Fe, Co and Ni. The spins start parallel, so a dilute alloy can keep a moment here and really be no ferromagnet, as Co₄₅Y₅₅ did, with 0.12 T. Moduli for which DFT relaxed the atoms under strain, as here, weren't compared with measurements. In those that were, a learned potential proposed how the atoms shift, which relaxes them less fully, and so gives stiffer values. So this record's method is probably further below measured moduli, on average, than that comparison shows.", "properties": {"density": {"bar": "missed, with an error in a change of 9%, against a bar of 5.5% and 80% for predicting no change", "least_change_taken_as_resolved": "10%"}, "Young's modulus": {"bar": "unchecked", "least_change_taken_as_resolved": "22%"}}}, "atoms_in_the_cell": {"Si": 39, "Zr": 61}, "density_g_per_cm3": 5.666, "youngs_modulus_gpa": 127.82, "mean_coordination": 11.68, "mean_bond_length_angstrom": 3.027, "formation_energy_ev_per_atom": -0.607, "bulk_modulus_gpa": 117.192, "shear_modulus_gpa": 48.482, "failures": [], "structure_from_the_learned_potential": {"cubic_cell_side_angstrom": 12.498, "positions_angstrom": {"Si": [[10.492, 1.528, 8.871], [3.118, 7.398, 6.768], [0.186, 11.955, 1.499], [11.844, 0.359, 11.901], [8.219, 5.495, 6.082], [5.527, 7.329, 3.438], [6.971, 2.008, 4.034], [0.711, 12.33, 6.726], [7.519, 0.432, 2.299], [1.474, 8.452, 11.813], [1.466, 5.035, 11.02], [1.494, 9.858, 9.735], [9.277, 6.048, 9.698], [3.0, 1.933, 7.011], [11.219, 4.804, 2.151], [11.0, 1.523, 3.672], [4.953, 3.593, 12.036], [10.105, 2.131, 12.443], [2.666, 2.794, 2.638], [7.06, 0.824, 10.0], [2.352, 10.162, 4.143], [3.045, 7.752, 1.123], [6.002, 8.067, 10.42], [6.941, 4.472, 1.129], [12.456, 3.955, 6.111], [1.58, 1.293, 10.52], [0.316, 9.021, 4.678], [7.772, 10.125, 5.63], [8.964, 5.799, 2.54], [10.271, 9.827, 3.455], [4.933, 3.602, 7.241], [3.819, 5.03, 4.266], [7.47, 5.095, 8.31], [10.103, 7.002, 6.279], [5.968, 10.87, 7.116], [0.513, 4.888, 8.706], [8.878, 10.176, 0.239], [4.094, 11.91, 0.751], [9.62, 10.153, 9.064]], "Zr": [[3.379, 11.953, 5.818], [10.086, 8.017, 1.294], [2.42, 3.041, 0.053], [12.032, 11.808, 9.157], [10.543, 9.789, 6.29], [12.36, 11.68, 4.2], [1.498, 9.681, 6.945], [4.467, 0.887, 11.095], [1.759, 11.502, 11.95], [10.006, 12.182, 1.557], [0.576, 2.203, 8.087], [0.755, 9.363, 1.913], [1.075, 4.73, 3.638], [7.448, 2.124, 12.311], [1.871, 7.162, 9.2], [10.867, 1.415, 6.295], [4.052, 9.624, 11.582], [7.783, 8.057, 7.859], [6.896, 5.561, 11.073], [8.226, 7.647, 4.413], [11.478, 9.976, 11.593], [10.411, 4.499, 7.81], [4.206, 5.234, 1.718], [0.26, 6.72, 6.336], [7.643, 2.793, 6.535], [4.42, 2.503, 4.776], [12.026, 3.119, 10.798], [8.775, 8.3, 10.947], [4.226, 9.281, 8.503], [5.986, 3.244, 9.609], [11.229, 8.004, 8.669], [4.805, 6.122, 8.693], [5.388, 0.876, 7.843], [0.783, 6.091, 0.909], [5.561, 6.089, 6.031], [6.768, 4.732, 3.777], [5.946, 12.079, 4.538], [8.979, 2.86, 2.401], [2.727, 12.144, 8.774], [10.271, 4.391, 4.688], [4.38, 9.777, 2.36], [2.549, 7.397, 3.982], [1.16, 1.939, 4.867], [8.469, 12.217, 7.667], [5.245, 1.936, 1.787], [11.406, 7.117, 3.633], [11.69, 6.505, 10.895], [4.949, 9.114, 5.383], [3.836, 6.259, 11.424], [6.694, 10.684, 9.778], [8.844, 3.185, 9.967], [9.353, 12.284, 10.877], [6.883, 7.382, 1.059], [2.544, 0.103, 2.723], [9.555, 4.986, 12.464], [7.527, 10.074, 2.775], [12.426, 2.239, 1.658], [6.616, 11.499, 0.241], [2.522, 4.69, 6.632], [2.991, 3.414, 9.455], [9.041, 12.355, 4.529]]}}, "structure_relaxed_by_dft": {"cubic_cell_side_angstrom": 12.497, "positions_angstrom": {"Si": [[10.534, 1.508, 8.919], [3.11, 7.401, 6.765], [0.242, 12.012, 1.502], [11.888, 0.358, 11.903], [8.188, 5.536, 6.076], [5.505, 7.297, 3.469], [6.956, 2.006, 4.022], [0.638, 12.288, 6.746], [7.536, 0.441, 2.27], [1.423, 8.476, 11.8], [1.468, 4.995, 10.98], [1.582, 9.849, 9.709], [9.248, 6.046, 9.713], [3.04, 1.972, 6.998], [11.205, 4.807, 2.177], [11.035, 1.519, 3.691], [4.99, 3.607, 12.114], [10.097, 2.135, 12.43], [2.6, 2.783, 2.619], [7.051, 0.791, 10.084], [2.334, 10.174, 4.147], [2.887, 7.739, 1.118], [5.999, 8.055, 10.415], [6.977, 4.496, 1.146], [12.464, 3.943, 6.095], [1.594, 1.239, 10.506], [0.279, 9.017, 4.688], [7.725, 10.147, 5.649], [8.958, 5.776, 2.553], [10.323, 9.838, 3.439], [4.965, 3.63, 7.223], [3.863, 5.099, 4.269], [7.426, 5.086, 8.316], [10.107, 7.0, 6.253], [5.834, 10.937, 7.123], [0.517, 4.878, 8.652], [8.901, 10.197, 0.235], [4.113, 11.812, 0.76], [9.645, 10.157, 9.068]], "Zr": [[3.311, 12.035, 5.81], [10.074, 8.024, 1.318], [2.438, 3.05, 0.02], [12.098, 11.812, 9.231], [10.536, 9.817, 6.298], [12.357, 11.685, 4.2], [1.507, 9.684, 6.939], [4.48, 0.872, 11.139], [1.781, 11.419, 11.932], [10.058, 12.174, 1.578], [0.582, 2.171, 8.07], [0.611, 9.346, 1.923], [1.096, 4.758, 3.634], [7.434, 2.153, 12.351], [1.856, 7.159, 9.225], [10.832, 1.454, 6.318], [4.054, 9.583, 11.581], [7.812, 8.01, 7.879], [6.896, 5.543, 11.095], [8.238, 7.69, 4.399], [11.481, 9.939, 11.585], [10.411, 4.501, 7.817], [4.221, 5.291, 1.723], [0.263, 6.735, 6.301], [7.667, 2.811, 6.504], [4.399, 2.563, 4.735], [12.058, 3.047, 10.788], [8.779, 8.306, 10.951], [4.237, 9.213, 8.482], [5.948, 3.245, 9.647], [11.243, 7.955, 8.651], [4.785, 6.089, 8.731], [5.43, 0.944, 7.835], [0.708, 6.075, 0.828], [5.554, 6.175, 6.051], [6.765, 4.73, 3.779], [5.965, 12.088, 4.577], [9.028, 2.867, 2.409], [2.793, 12.127, 8.752], [10.241, 4.431, 4.732], [4.343, 9.64, 2.338], [2.548, 7.417, 3.974], [1.177, 1.911, 4.853], [8.413, 12.212, 7.674], [5.203, 1.83, 1.797], [11.378, 7.117, 3.631], [11.69, 6.502, 10.852], [4.913, 9.18, 5.354], [3.822, 6.23, 11.454], [6.7, 10.665, 9.725], [8.82, 3.161, 9.932], [9.397, 12.292, 10.885], [6.938, 7.365, 1.077], [2.59, 0.089, 2.733], [9.601, 4.992, 12.429], [7.483, 10.083, 2.745], [12.407, 2.337, 1.648], [6.658, 11.544, 0.153], [2.527, 4.694, 6.608], [2.988, 3.375, 9.41], [9.069, 12.346, 4.537]]}}, "run_times": ["tight r²SCAN relaxation in our DFT code, 6 runs (100 atoms): 24 to 53 s each on 16 vCPUs (AMD EPYC, Intel Xeon).", "r²SCAN relaxations in our DFT code at a strain of each sign, 17 runs (100 atoms): 34 to 210 s each on 16 vCPUs (AMD EPYC, Intel Xeon)."]}